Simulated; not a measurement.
{"formula": "AgRhSnS4", "space_group": "Imma", "property": "electronic permittivity and Born charges", "method": {"name": "HSE06 perturbation theory, with the ions held, on the structure from r²SCAN", "program": "dft", "known_error": "In our tests of HSE06 on 19 crystals without moments, the electronic permittivity was typically 2% from the measured one, and at worst 35% too low."}, "notes": ["The indices and the reflectance, at normal incidence, hold well below the gap and above the vibrations, and the polarisability is by Clausius and Mossotti's relation. A single permittivity is a mean over directions, and the single index and the reflectance follow from the mean electronic permittivity. The principal indices are listed lowest first, and the birefringence is their spread.", "Tensors have x along a and y in the plane of a and b, and a Born tensor is that of the atom at its site's listed position, with a row for each direction of the field. An element's sites are numbered in the structure's order.", "The structure's stability wasn't tested in HSE06.", "The values leave out spin–orbit coupling.", "The remaining notes are on the crystal's structure and ground state.", "r²SCAN puts Cu's and Ag's filled d levels too high, so such a compound's gap is typically 0.6 to 1.1 eV too narrow, and can close."], "caution": "Some of these results are doubtful; see the notes after them.", "structure": {"cell": {"a": 7.308, "b": 7.472, "c": 10.41}, "sites": [["Ag", "4e", 0, 0.25, 0.6405], ["Rh", "4c", 0.25, 0.25, 0.25], ["Sn", "4a", 0, 0, 0], ["S", "8h", 0, 0.041, 0.2434], ["S", "8i", 0.242, 0.25, 0.0204]], "relaxed_in": "r²SCAN", "starting_structure": "a guess, made by putting other elements into another crystal's structure, and relaxing or resizing it with learned potentials"}, "values": {"electronic_permittivity": 8.54, "refractive_index": 2.92, "principal_refractive_indices": [2.856, 2.929, 2.979], "birefringence": 0.123, "reflectance_below_the_gap": 0.24, "electronic_polarisability_Å3_per_formula_unit": 24.3, "electronic_permittivity_tensor": [[8.88, 0, 0], [0, 8.16, 0], [0, 0, 8.58]], "born_charges_e": [{"site": "Ag", "mean": 0.89, "tensor": [[0.65, 0, 0], [0, 1.04, 0], [0, 0, 0.98]]}, {"site": "Rh", "mean": 0.34, "tensor": [[1.6, 0, 0.24], [0, -0.43, 0], [0.19, 0, -0.15]]}, {"site": "Sn", "mean": 4.0, "tensor": [[3.31, 0, 0], [0, 4.9, 1.82], [0, 2.02, 3.77]]}, {"site": "S1", "mean": -1.04, "tensor": [[-1.56, 0, 0], [0, -1.02, -0.23], [0, -0.46, -0.54]]}, {"site": "S2", "mean": -1.57, "tensor": [[-1.22, 0, -0.12], [0, -1.73, 0], [-0.04, 0, -1.76]]}]}, "ground_state": {"method": "r²SCAN", "program": "dft", "energy_above_hull_meV_per_atom": 0, "magnetic_order": "none"}, "notes_on_the_results": {"notes": ["The DFT code puts the error of ε∞ from its k-points at 0.11, or 1.3% of its mean, which is within the 5% that we allow.", "Where the gap without exact exchange is narrow or closed, as it is here, HSE06's electronic permittivity can be far off."]}, "run_times": {"this_property": ["HSE06 single point (14 atoms, 3×3×3 k-mesh): 17 s on 16 vCPUs (AMD EPYC).", "HSE06 DFPT permittivity and Born charges with their ground state (14 atoms, 3×3×3 k-mesh, 6×6×6 k-mesh for the field's response in a reduced basis, 2×2×2 k-mesh for the exact exchange in that response): 20 min on 32 vCPUs (AMD EPYC).", "Together these used 11 vCPU-hours."]}}